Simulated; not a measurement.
{"formula": "MgCo2RuC", "space_group": "P4/mmm", "property": "magnetic moments under pressure", "method": {"name": "r²SCAN, from cells of slightly less and more volume with the shape and atoms relaxed, at 0 K", "program": "dft", "known_error": "In our tests of r²SCAN on three strongly magnetic metals, the net moment's fall with pressure was within 12% of the measured one in two of them, but three times too small in YFe₂, and in 29 crystals whose d ln m/d ln V was 1 or more, another meta-GGA found no magnetic order in half, and typically differed by a factor of two in the rest."}, "notes": ["The remaining notes are on the crystal's structure and ground state.", "r²SCAN puts the magnetic metals Cr, Fe and Co too low in energy beside many of their compounds, so one that has been made can seem unstable, most of all where that element is among its competing phases.", "r²SCAN can give a metal moments that are too large, or that the real one lacks, and can choose the wrong order."], "structure": {"cell": {"a": 3.818, "c": 3.997}, "sites": [["Mg", "1a", 0, 0, 0], ["Co", "2e", 0, 0.5, 0.5], ["Ru", "1c", 0.5, 0.5, 0], ["C", "1d", 0.5, 0.5, 0.5]], "relaxed_in": "r²SCAN", "starting_structure": "a calculated one from the Alexandria database"}, "values": {"log_moment_slope_with_log_volume": 1.75, "hydrostatic_bulk_modulus_GPa": 186}, "ground_state": {"method": "r²SCAN", "program": "dft", "energy_above_hull_meV_per_atom": 79, "magnetic_order": "antiferromagnetic"}, "notes_on_the_results": {"notes": ["With 2% less and more volume (steps of 0.02 in ln V), and the shape and atoms relaxed, in the same magnetic order, the pressure changes by +3.89 and −3.56 GPa, which is a bulk modulus of 186 GPa. Each 1% of volume changes a by 0.37% and c by 0.25%.", "The integral of the spin density's size, which is 0.63 μB per atom, changes by −3.57% when squeezed and by +3.42% when stretched, so d ln m/d ln V is 1.75."]}, "run_times": {"this_property": ["r²SCAN relaxation in a fixed cell, 5 runs (10 atoms, 810 k-points, spin-polarised, 1 step): 13 to 17 s each on 16 vCPUs (AMD EPYC), summing to 75 s."]}}